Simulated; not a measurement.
{"material": "amorphous Mg₇₀Cu₂₁Au₉", "nominal_atomic_percent": {"Au": 9.0, "Cu": 21.0, "Mg": 70.0}, "how_its_cells_were_made": "The learned potential PET-MAD-S 1.6 cooled 6 melts of about 100 atoms (starting temperature 1400 to 1600 K) at 15 to 17 K/ps, with its pressure corrected to DFT's, to 45% of their starting temperature, and then to 300 K in a few ps. VASP, in r²SCAN at one k-point, without spin, then relaxed each glass's atoms and volume at 0 K. So fast a quench leaves more disorder than a real glass has, and the composition may really crystallise or unmix.", "cell": "Number 4 of 6. One cell's values scatter about the glass's.", "atoms_in_the_cell": {"Au": 9, "Cu": 21, "Mg": 70}, "structure": {"method": "A learned potential's quench, relaxed in r²SCAN by VASP.", "cubic_cell_side_angstrom": 12.353, "positions_angstrom": {"Au": [[8.59, 3.63, 3.47], [7.03, 7.32, 6.27], [2.06, 11.14, 10.21], [11.06, 10.46, 3.97], [0.45, 2.93, 5.32], [12.14, 5.45, 1.78], [7.81, 8.0, 1.97], [7.79, 10.92, 2.3], [3.77, 11.93, 6.27]], "Cu": [[7.3, 2.65, 7.16], [5.85, 1.96, 12.35], [1.64, 5.73, 6.82], [0.69, 10.55, 2.21], [5.01, 11.64, 11.2], [0.87, 5.56, 4.49], [5.59, 4.75, 5.85], [10.98, 12.14, 6.27], [12.01, 3.52, 9.55], [11.33, 1.58, 12.15], [5.02, 7.23, 2.38], [11.53, 1.84, 7.71], [4.93, 12.21, 1.26], [2.86, 11.91, 2.6], [1.17, 8.46, 0.94], [11.62, 6.92, 5.79], [3.75, 4.79, 7.78], [10.51, 1.68, 9.94], [11.14, 5.94, 9.59], [3.62, 7.78, 0.38], [4.74, 4.76, 3.25]], "Mg": [[3.61, 7.35, 7.89], [1.47, 3.52, 2.77], [1.68, 8.45, 10.58], [10.18, 9.32, 1.72], [6.39, 5.1, 8.24], [2.24, 10.03, 7.74], [12.04, 0.67, 4.01], [7.5, 1.23, 2.4], [5.29, 11.85, 3.88], [6.59, 4.17, 11.02], [4.0, 0.05, 8.89], [8.75, 6.26, 10.67], [1.19, 0.4, 6.91], [10.17, 8.96, 9.6], [2.54, 6.38, 2.66], [10.81, 2.89, 2.07], [1.77, 7.95, 5.52], [9.39, 7.96, 4.51], [8.34, 9.8, 6.95], [9.87, 2.26, 5.54], [8.33, 4.78, 5.98], [3.08, 4.25, 5.21], [7.0, 10.9, 9.47], [4.47, 9.32, 10.28], [8.72, 2.3, 12.0], [2.84, 10.51, 0.35], [10.22, 12.24, 1.63], [1.52, 5.35, 9.47], [8.2, 9.16, 11.83], [6.84, 7.95, 9.02], [12.22, 7.88, 3.25], [4.52, 6.98, 5.01], [5.61, 9.62, 1.1], [10.92, 4.36, 11.74], [1.73, 3.08, 7.74], [9.23, 3.69, 8.86], [4.29, 2.16, 2.27], [11.84, 11.3, 8.81], [9.5, 6.91, 7.55], [0.23, 7.61, 8.15], [8.79, 11.82, 4.65], [9.7, 11.78, 10.89], [6.28, 6.81, 0.11], [0.91, 0.69, 1.3], [6.31, 2.65, 4.61], [4.23, 6.25, 10.43], [7.22, 12.05, 12.31], [6.76, 3.95, 1.57], [2.69, 1.35, 4.58], [6.58, 9.09, 4.11], [6.65, 1.53, 9.67], [11.45, 9.54, 6.39], [3.26, 9.21, 2.97], [9.12, 0.56, 7.96], [1.53, 10.81, 4.75], [3.85, 3.22, 9.98], [10.79, 4.98, 4.22], [3.33, 1.06, 11.91], [11.55, 4.63, 7.15], [4.09, 4.58, 0.6], [0.85, 1.2, 10.07], [12.21, 10.59, 11.92], [11.34, 7.4, 12.01], [7.04, 6.01, 3.71], [4.64, 2.4, 7.07], [1.61, 6.11, 12.26], [6.46, 0.09, 6.69], [9.36, 5.84, 1.64], [5.22, 9.64, 6.81], [1.23, 3.28, 12.03]]}}, "density": {"method": "The volume that VASP's r²SCAN gave after the learned potential's quench.", "known_error": "Against 31 measured amorphous metals it was 3% high on average, and its root-mean-square error in a change was 9%.", "g_per_cm3": 4.24}, "resistivity": {"method": "Calculated by the Kubo–Greenwood formula, in r²SCAN without spin, by our plane-wave PAW DFT code, at 500 eV on a shifted 3×3×3 mesh. The formula's delta function is broadened to a half-width of 0.1 eV at 1/e of its height. The conductivity is averaged over the axes. The structure is VASP's relaxed one, with no thermal motion, so the temperature enters only by the Fermi function. Spin–orbit coupling, localisation beyond the cell, and a real sample's impurities, voids and surfaces are left out.", "known_error": "It narrowly missed our bar on 93 measured amorphous metals with under 40% of Mn, Fe and Co. It was about 10% low on average, and the root-mean-square error of the logarithm was 26% (32% among films), against 53% for one constant. By a split made afterwards, the 71 that are based on transition metals give 21% against 28%, with 83% of clearly different pairs in the right order, where our bar is 85%. All ten that measure over 300 µΩ cm came out at 0.4 to 0.7 of that. Only one of the 93 held nitrogen, and none was a boride or phosphide of an early transition metal.", "cautions": ["Some of these results are doubtful; see the notes after them."], "at_300_k_microohm_cm": 64.8, "at_other_broadenings_microohm_cm": {"0.05 eV": 86.0, "0.2 eV": 65.7, "0.4 eV": 76.0}, "notes_on_the_results": {"cautions": ["In this cell, the program found no broadening at which the conductivity is level at 300 K.", "Halving or doubling the broadening changes it by over a fifth, so it isn't converged.", "Among the 16 checked alloys that were calculated at under 100 µΩ cm, one constant did nearly as well as this method (27% against 24%), and so good a conductor can need a larger cell."]}}, "density_of_states": {"method": "Our sums over the same levels, in r²SCAN without spin, by our plane-wave PAW DFT code, each broadened by exp(−x²/s²) with s = 0.15 eV, and counting both spins.", "known_error": "It wasn't checked against measurements. A measured Sommerfeld coefficient is larger than the bare one, by the electrons' coupling to vibrations and spins.", "at_the_fermi_level_per_ev_and_atom": 0.27}, "run_times": ["r²SCAN ground state and Kubo–Greenwood sums in our DFT code (100 atoms): 255 s on 16 vCPUs (AMD EPYC)."]}